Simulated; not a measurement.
{"formula": "Zr3Al4C6", "space_group": "R-3m", "property": "vacancy", "of": {"defect": "Al vacancy", "site": ["Al", "6c", 0, 0, 0.2314], "charge": 0}, "method": {"name": "r²SCAN supercell, relaxed in a fixed cell", "program": "dft", "known_error": "In 25 pure metals the vacancy's energy was 0.3 eV from the measured one on average and up to 1.1 eV off; no alloy or metallic compound was checked, and of magnetic compounds only two oxides, whose O vacancies were 0.3 and 0.9 eV too high."}, "notes": ["It is in a supercell of 91 atoms that repeats every 8.8 Å.", "In the compound the chemical potential of Al is at most its element's, and wherever it is lower, the vacancy costs less by as much.", "An element's sites are numbered in the order in which the structure lists them.", "The remaining notes are on the crystal's structure and ground state.", "A measured crystal that otherwise matches it is reported with a distortion to a lower symmetry, which the calculated one lacks."], "values": {"formation_energy_with_its_atom_put_in_its_element_eV": 2.98, "the_same_with_no_atom_moved_eV": 7.0, "element_as": "fcc Al (space group Fm-3m)", "change_of_net_moment_muB": 0.0}, "structure": {"cell": {"a": 3.34, "c": 49.188}, "sites": [["Zr", "3a", 0, 0, 0], ["Zr", "6c", 0, 0, 0.3885], ["Al", "6c", 0, 0, 0.148], ["Al", "6c", 0, 0, 0.2314], ["C", "6c", 0, 0, 0.0837], ["C", "6c", 0, 0, 0.192], ["C", "6c", 0, 0, 0.3055]], "relaxed_in": "r²SCAN", "starting_structure": "a measured one from the Crystallography Open Database"}, "ground_state": {"method": "r²SCAN", "program": "dft", "energy_above_hull_meV_per_atom": 33, "magnetic_order": "none"}, "notes_on_the_results": {"notes": ["Of the sites that DFT relaxed, the cheapest is Al2.", "Relaxing moves the nearest atoms: 4 C by between 1.21 Å inwards and 0.18 Å outwards. That counts only the distance from the site, and the whole move is up to 2.74 Å. The distances that shorten by 0.4 Å or more, to under 3.6 Å, are 2 C–C from 3.39 to 1.34 Å, 1 Al–C from 4.60 to 2.35 Å, 1 C–Zr from 4.10 to 3.15 Å, 1 Al–C from 3.16 to 2.53 Å, 1 Al–C from 3.96 to 2.72 Å, 1 Al–C from 5.18 to 2.76 Å and 5 more, which may include new bonds.", "The final run's finer k-points raised the vacancy's energy by 0.10 eV, which is included. A learned potential (PET-OMat) gave DFT its first guess. It also pushed the atoms around this vacancy to look for other minima, and the lowest that it reached in that way led DFT to the form that counts. Such a search can miss a still lower one. Also relaxed: Al2 from the undistorted crystal, 2.99 eV higher (its largest move is C's 0.15 Å). That comparison is only on the relaxation's coarser k-points. A further site was relaxed only with that potential, which can't rule out Al1.", "The remaining notes are on the crystal's structure and ground state.", "The crystal's relaxation began in space group R3m with 13 atoms in the primitive cell, and ended within 0.03 Å of the higher symmetry of space group R-3m."]}, "run_times": {"this_property": ["The learned potential PET-OMat, relaxations of a supercell with a vacancy (90 atoms, 2 defect positions): 55 s on 16 vCPUs (AMD EPYC).", "r²SCAN relaxation in a fixed cell, 4 runs (18 k-points): from 56 s (91 atoms, 6 steps) to 1.7 min (90 atoms, spin-polarised, 4 steps) on 16 vCPUs, summing to 5.0 min.", "r²SCAN single point, 7 runs: from 35 s (13 atoms, 1,176 k-points) to 5.5 min (90 atoms, 168 k-points) on 16 vCPUs, summing to 13 min.", "r²SCAN single point (13 atoms, 126 k-points): 9 s on 4 vCPUs (AMD EPYC).", "Together these used 5.1 vCPU-hours.", "Its runs, timed or not, include those on the perfect crystal, but not any shared ones behind its element's energy."]}}